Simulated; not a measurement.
{"formula": "C4H12Cl4FeN", "space_group": "Pma2", "property": "refractive index and optical absorption", "method": {"name": "r²SCAN+rVV10 by independent particles, moved to HSE06's gap, without excitons, local fields, phonons or spin–orbit coupling", "program": "dft", "known_error": "We have no test on magnets, and in our tests on 54 other crystals with direct gaps over 1.2 eV, it missed the refractive index measured below the gap by 3% on average."}, "notes": ["In a magnet one shift for all transitions is crude, and those within an ion's own shell, which colour many such crystals, are missing.", "The onsets share the error of HSE06's gap. In our tests on 44 magnetic insulators of 3d metals, HSE06 missed the measured gap, mostly an edge of absorption, by 0.7 eV on average, and was usually too wide.", "Coordinates of k are in the reciprocal axes of the conventional cell.", "The remaining notes are on the crystal's structure and ground state.", "Without a U, the gap in r²SCAN+rVV10 of a compound with moments on an open d shell can be several times too narrow.", "r²SCAN+rVV10 can choose the wrong magnetic order, or give one to a crystal that really has none."], "structure": {"cell": {"a": 13.864, "b": 6.358, "c": 6.192}, "sites": [["N", "2a", 0, 0, 0.0221], ["H", "4d", 0.088, 0.1378, 0.261], ["H", "4d", 0.035, 0.7773, 0.2628], ["H", "4d", 0.0634, 0.8114, 0.7801], ["H", "4d", 0.0465, 0.3138, 0.0582], ["H", "4d", 0.1437, 0.8962, 0.9873], ["H", "4d", 0.1041, 0.0787, 0.7865], ["Fe", "2c", 0.25, 0.5704, 0.4288], ["C", "4d", 0.0266, 0.1824, 0.1618], ["C", "4d", 0.0841, 0.9425, 0.883], ["Cl", "2c", 0.25, 0.4788, 0.088], ["Cl", "2c", 0.25, 0.9185, 0.4412], ["Cl", "4d", 0.1193, 0.4503, 0.5849]], "relaxed_in": "r²SCAN+rVV10", "starting_structure": "a calculated one from the Materials Project"}, "values": {"refractive_index_at_long_wavelengths": 1.64, "electronic_permittivity": 2.7, "refractive_index_at_589_nm": 1.68, "refractive_index_at_589_nm_by_polarisation": {"along a": 1.69, "along b": 1.66, "along c": 1.68}, "birefringence_at_long_wavelengths": 0.02, "birefringence_at_589_nm": 0.027, "abbe_number": 24, "onset_of_direct_absorption_at_1_per_μm_eV": 3.89, "onset_above_band_gap_eV": 0.1, "onset_of_direct_absorption_at_10_per_μm_eV": 3.95, "direct_absorption_at_589_nm_per_μm": 0, "efficiency_of_an_ideal_solar_cell_0.5_μm_thick_by_direct_absorption_percent": 0.1}, "ground_state": {"method": "r²SCAN+rVV10", "program": "dft", "energy_above_hull_meV_per_atom": 70, "magnetic_order": "antiferromagnetic"}, "notes_on_the_results": {"notes": ["Every transition is moved up by 1.47 eV, which makes the least direct gap 3.82 eV, as in HSE06. The band gap in HSE06 is 3.79 eV, and without phonons nothing is absorbed between the two.", "The transition across r²SCAN+rVV10's least direct gap, at the zone-boundary point k = (0, 0.5, 0), is forbidden or nearly so: its Kane energy 2|p|²/m is under 0.01 eV. No transition at that point up to 3.0 eV higher has a mean Kane energy of 1 eV.", "The polarisations' onsets lie close together: their spread, from where one reaches 1 per μm to where all do, is 0.03 eV.", "Up to 11 eV, the mean ε₂, smoothed by 0.1 eV, has 5 peaks, of which the lowest in energy and the most prominent are 1.8 at 4.4 eV, 1.4 at 4.9 eV, 1.7 at 6.6 eV and 1.8 at 7.4 eV."]}, "run_times": {"this_property": ["HSE06 single point with band energies (44 atoms, 18 k-points, bands at 6 k-points, spin-polarised): 95 s on 16 vCPUs (Intel Xeon).", "r²SCAN+rVV10 single point with independent-particle optics (44 atoms, 72 k-points, 209 bands, k·p interpolation between the k-points, spin-polarised): 6.6 min on 16 vCPUs (Intel Xeon).", "r²SCAN+rVV10 single point with independent-particle optics (44 atoms, 72 k-points, 1 k-point for the optics, 71 empty bands, spin-polarised): 2.6 min on 16 vCPUs (Intel Xeon).", "Together these used 2.9 vCPU-hours."]}}